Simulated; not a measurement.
{"formula": "Cs2TeO4", "space_group": "Pnma", "property": "phonon spectrum", "method": {"name": "harmonic phonons by finite displacements in r²SCAN", "program": "Our DFT code for the forces and phonopy 4.13 for the interpolation, with our own scripts for the force constants and sums", "known_error": "In our tests of r²SCAN, 11 of 136 crystals with a measured structure had an imaginary mode, and in 7 crystals whose lowest mode was at 20i to 73i cm⁻¹, VASP's lay within 9 cm⁻¹ of it."}, "notes": ["The LO–TO splitting is from Born charges and ε∞ found by perturbation theory in our DFT code with r²SCAN.", "The optical frequencies at Γ are without the shift of the longitudinal modes.", "The zone's boundary is listed only where a wave doubles the cell.", "A negative frequency is an imaginary one.", "Wavevectors q are in the reciprocal axes of the conventional cell.", "The values leave out spin–orbit coupling.", "The remaining notes are on the crystal's structure and ground state.", "The gap in r²SCAN is typically 20 to 30% too narrow, by our tests."], "caution": "Some of these results are doubtful; see the notes after them.", "structure": {"cell": {"a": 8.554, "b": 6.673, "c": 11.719}, "sites": [["Cs", "4c", 0.0028, 0.25, 0.2121], ["Cs", "4c", 0.3317, 0.25, 0.9169], ["Te", "4c", 0.2799, 0.25, 0.5791], ["O", "4c", 0.1946, 0.25, 0.4361], ["O", "4c", 0.4924, 0.25, 0.5733], ["O", "8d", 0.2099, 0.0271, 0.6534]], "relaxed_in": "r²SCAN", "starting_structure": "a calculated one from the Materials Project"}, "values": {"has_imaginary_modes": null, "highest_frequency_cm-1": 826, "optical_frequencies_at_gamma_cm-1": [-12, 27, 29, 29, 32, 36, 39, 40, 41, 42, 45, 45, 47, 49, 51, 52, 52, 56, 57, 58, 60, 62, 63, 65, 68, 69, 70, 71, 71, 76, 80, 80, 80, 81, 83, 83, 85, 86, 88, 93, 94, 94, 95, 96, 99, 242, 244, 244, 249, 251, 253, 254, 259, 280, 282, 282, 288, 293, 295, 295, 296, 303, 308, 308, 324, 776, 776, 777, 777, 784, 786, 788, 789, 789, 789, 790, 798, 801, 803, 808, 810], "highest_longitudinal_frequency_at_gamma_cm-1": 826, "frequencies_at_zone_boundary_cm-1": {"q = (0, 0, 1/2)": [-3, -3, 20, 20, 32, 32, 36, 36, 38, 38, 38, 38, 45, 45, 47, 47, 47, 47, 53, 53, 55, 55, 57, 57, 59, 59, 66, 66, 69, 69, 72, 72, 76, 76, 82, 82, 84, 84, 84, 84, 91, 91, 95, 95, 97, 97, 104, 104, 244, 244, 245, 245, 253, 253, 256, 256, 282, 282, 292, 292, 295, 295, 297, 297, 307, 307, 321, 321, 776, 776, 777, 777, 786, 786, 789, 789, 790, 790, 800, 800, 805, 805, 812, 812], "q = (1/2, 0, 0)": [3, 3, 27, 27, 30, 30, 37, 37, 40, 40, 41, 41, 46, 46, 49, 49, 52, 52, 54, 54, 60, 60, 63, 63, 64, 64, 66, 66, 69, 69, 72, 72, 74, 74, 78, 78, 81, 81, 83, 83, 85, 85, 96, 96, 97, 97, 104, 104, 245, 245, 247, 247, 249, 249, 258, 258, 284, 284, 285, 285, 288, 288, 293, 293, 317, 317, 324, 324, 776, 776, 778, 778, 785, 785, 789, 789, 789, 789, 794, 794, 808, 808, 819, 819], "q = (0, 1/2, 1/2)": [16, 16, 28, 28, 34, 34, 36, 36, 38, 38, 39, 39, 48, 48, 50, 50, 51, 51, 52, 52, 57, 57, 59, 59, 63, 63, 68, 68, 68, 68, 78, 78, 79, 79, 80, 80, 83, 83, 85, 85, 93, 93, 94, 94, 97, 97, 100, 100, 242, 242, 245, 245, 258, 258, 260, 260, 279, 279, 291, 291, 302, 302, 304, 304, 309, 309, 312, 312, 776, 776, 777, 777, 785, 785, 785, 785, 794, 794, 800, 800, 801, 801, 816, 816], "q = (0, 1/2, 0)": [19, 19, 23, 23, 35, 35, 39, 39, 43, 43, 43, 43, 46, 46, 48, 48, 49, 49, 55, 55, 58, 58, 59, 59, 62, 62, 63, 63, 73, 73, 74, 74, 78, 78, 80, 80, 86, 86, 87, 87, 92, 92, 93, 93, 98, 98, 100, 100, 241, 241, 246, 246, 255, 255, 262, 262, 280, 280, 292, 292, 302, 302, 303, 303, 310, 310, 310, 310, 776, 776, 777, 777, 785, 785, 785, 785, 794, 794, 798, 798, 803, 803, 816, 816], "q = (1/2, 0, 1/2)": [24, 24, 25, 25, 32, 32, 33, 33, 33, 33, 44, 44, 48, 48, 49, 49, 54, 54, 57, 57, 58, 58, 59, 59, 64, 64, 65, 65, 71, 71, 71, 71, 74, 74, 78, 78, 83, 83, 84, 84, 87, 87, 97, 97, 97, 97, 98, 98, 246, 246, 247, 247, 249, 249, 257, 257, 285, 285, 286, 286, 287, 287, 293, 293, 319, 319, 321, 321, 776, 776, 777, 777, 788, 788, 789, 789, 789, 789, 792, 792, 810, 810, 817, 817], "q = (1/2, 1/2, 1/2)": [36, 36, 36, 36, 39, 39, 39, 39, 44, 44, 44, 44, 48, 48, 48, 48, 54, 54, 54, 54, 60, 60, 60, 60, 66, 66, 66, 66, 73, 73, 73, 73, 79, 79, 79, 79, 82, 82, 82, 82, 91, 91, 91, 91, 98, 98, 98, 98, 245, 245, 245, 245, 259, 259, 259, 259, 286, 286, 286, 286, 292, 292, 292, 292, 318, 318, 318, 318, 776, 776, 776, 776, 785, 785, 785, 785, 797, 797, 797, 797, 810, 810, 810, 810], "q = (1/2, 1/2, 0)": [36, 36, 36, 36, 40, 40, 40, 40, 44, 44, 44, 44, 48, 48, 48, 48, 56, 56, 56, 56, 60, 60, 60, 60, 63, 63, 63, 63, 72, 72, 72, 72, 79, 79, 79, 79, 82, 82, 82, 82, 90, 90, 90, 90, 99, 99, 99, 99, 245, 245, 245, 245, 258, 258, 258, 258, 286, 286, 286, 286, 292, 292, 292, 292, 318, 318, 318, 318, 776, 776, 776, 776, 785, 785, 785, 785, 798, 798, 798, 798, 810, 810, 810, 810]}, "dispersion_cm-1": {"(ζ, 0, 0)": {"ζ = 0": [-12, 0, 0, 0, 27, 29, 29, 32, 36, 39, 40, 41, 42, 45, 45, 47, 49, 51, 52, 52, 56, 57, 58, 61, 62, 63, 65, 68, 69, 69, 71, 71, 76, 80, 80, 80, 81, 83, 83, 86, 88, 88, 93, 94, 95, 96, 99, 120, 242, 244, 244, 249, 251, 253, 254, 259, 280, 282, 282, 288, 295, 295, 296, 303, 308, 308, 324, 328, 776, 776, 777, 778, 784, 786, 788, 789, 789, 789, 790, 801, 803, 808, 810, 826], "ζ = 1/6*": [-12, 8, 10, 19, 27, 29, 32, 33, 39, 39, 40, 41, 42, 44, 46, 47, 49, 52, 52, 52, 57, 58, 59, 62, 62, 64, 65, 66, 68, 70, 72, 73, 76, 77, 77, 81, 81, 83, 83, 86, 87, 88, 93, 95, 95, 97, 99, 118, 243, 245, 245, 250, 251, 252, 253, 260, 280, 283, 283, 288, 292, 294, 295, 301, 308, 313, 324, 328, 776, 776, 777, 778, 784, 786, 788, 789, 789, 789, 790, 800, 805, 809, 810, 826], "ζ = 1/4*": [-12, 11, 15, 25, 27, 31, 34, 34, 39, 40, 41, 41, 42, 44, 45, 49, 51, 52, 52, 53, 58, 59, 61, 61, 64, 64, 65, 66, 68, 71, 72, 73, 74, 75, 76, 81, 81, 82, 83, 86, 86, 88, 93, 96, 96, 98, 98, 115, 243, 245, 245, 248, 251, 252, 252, 260, 281, 284, 284, 287, 289, 294, 294, 297, 311, 315, 323, 327, 776, 776, 777, 778, 784, 785, 789, 789, 789, 789, 790, 799, 806, 809, 811, 825], "ζ = 1/2": [3, 3, 27, 27, 30, 30, 37, 37, 40, 40, 41, 41, 46, 46, 49, 49, 52, 52, 54, 54, 60, 60, 63, 63, 64, 64, 66, 66, 69, 69, 72, 72, 74, 74, 78, 78, 81, 81, 83, 83, 85, 85, 96, 96, 97, 97, 104, 104, 245, 245, 247, 247, 249, 249, 258, 258, 284, 284, 285, 285, 288, 288, 293, 293, 317, 317, 324, 324, 776, 776, 778, 778, 785, 785, 789, 789, 789, 789, 794, 794, 808, 808, 819, 819]}, "(0, ζ, 0)": {"ζ = 0": [-12, 0, 0, 0, 27, 29, 29, 36, 37, 39, 40, 41, 42, 45, 45, 47, 49, 51, 52, 52, 56, 57, 58, 60, 62, 63, 68, 69, 69, 71, 71, 74, 76, 80, 80, 80, 81, 83, 83, 85, 88, 93, 94, 94, 95, 96, 99, 110, 242, 244, 245, 249, 251, 253, 254, 259, 280, 282, 288, 293, 295, 295, 296, 303, 308, 308, 315, 324, 776, 776, 777, 777, 784, 786, 788, 789, 789, 790, 798, 801, 803, 808, 810, 818], "ζ = 1/4*": [9, 16, 17, 22, 30, 35, 36, 38, 38, 40, 43, 44, 45, 47, 47, 49, 50, 50, 51, 52, 54, 55, 59, 59, 62, 62, 64, 65, 72, 72, 74, 74, 77, 78, 79, 83, 83, 83, 84, 86, 91, 91, 94, 94, 97, 98, 100, 105, 240, 245, 246, 249, 250, 254, 255, 263, 280, 280, 288, 294, 297, 299, 303, 305, 306, 307, 314, 319, 776, 776, 776, 777, 784, 785, 787, 787, 791, 792, 798, 800, 803, 806, 812, 818], "ζ = 1/2": [19, 19, 23, 23, 35, 35, 39, 39, 43, 43, 43, 43, 46, 46, 48, 48, 49, 49, 55, 55, 58, 58, 59, 59, 62, 62, 63, 63, 73, 73, 74, 74, 78, 78, 80, 80, 86, 86, 87, 87, 92, 92, 93, 93, 98, 98, 100, 100, 241, 241, 246, 246, 255, 255, 262, 262, 280, 280, 292, 292, 302, 302, 303, 303, 310, 310, 310, 310, 776, 776, 777, 777, 785, 785, 785, 785, 794, 794, 798, 798, 803, 803, 816, 816]}, "(0, 0, ζ)": {"ζ = 0": [-12, 0, 0, 0, 27, 29, 29, 32, 36, 39, 40, 41, 42, 45, 45, 47, 49, 51, 52, 56, 56, 57, 58, 60, 62, 63, 65, 68, 69, 71, 71, 72, 76, 80, 80, 81, 82, 83, 85, 86, 88, 90, 94, 94, 95, 96, 99, 112, 242, 244, 244, 249, 251, 253, 254, 259, 282, 282, 288, 293, 295, 295, 296, 301, 308, 308, 315, 324, 776, 777, 777, 777, 784, 788, 789, 789, 789, 790, 798, 801, 803, 808, 810, 813], "ζ = 1/4": [-10, 3, 11, 20, 26, 30, 31, 36, 36, 38, 40, 42, 43, 44, 44, 46, 50, 50, 54, 55, 55, 57, 57, 59, 60, 63, 65, 67, 68, 70, 70, 73, 75, 78, 81, 82, 83, 83, 86, 86, 91, 91, 94, 95, 96, 97, 98, 110, 243, 244, 244, 247, 253, 253, 254, 258, 282, 282, 289, 294, 295, 295, 296, 300, 307, 308, 317, 323, 776, 777, 777, 777, 785, 787, 789, 789, 789, 790, 799, 801, 803, 807, 811, 813], "ζ = 1/2": [-3, -3, 20, 20, 32, 32, 36, 36, 38, 38, 38, 38, 45, 45, 47, 47, 47, 47, 53, 53, 55, 55, 57, 57, 59, 59, 66, 66, 69, 69, 72, 72, 76, 76, 82, 82, 84, 84, 84, 84, 91, 91, 95, 95, 97, 97, 104, 104, 244, 244, 245, 245, 253, 253, 256, 256, 282, 282, 292, 292, 295, 295, 297, 297, 307, 307, 321, 321, 776, 776, 777, 777, 786, 786, 789, 789, 790, 790, 800, 800, 805, 805, 812, 812]}}, "density_of_states": {"bin_width_cm-1": 50, "percent_of_modes": [19, 37, 1, 0, 5, 14, 5, 0, 0, 0, 0, 0, 0, 0, 0, 14, 5], "percent_imaginary": 0.1}, "mean_frequency_cm-1": null, "zero_point_energy_meV_per_atom": null, "vibrational_entropy_J_per_K_mol_atoms": null, "isochoric_heat_capacity_J_per_K_mol_atoms": null}, "ground_state": {"method": "r²SCAN", "program": "our DFT code", "energy_above_hull_meV_per_atom": 0, "magnetic_order": "none"}, "notes_on_the_results": {"notes": ["The force constants are from frozen waves at 8 distinct wavevectors, on a superlattice that is at least 13 Å across. One more wave was calculated, where the interpolation was imaginary. One further wave was calculated apart, and the interpolation doesn't use it.", "It isn't settled whether any mode is imaginary. The lowest calculated mode is 12i cm⁻¹ at Γ. That mode's stiffness is within the calculation's noise of zero. It has 46% of its kinetic energy on O, 40% on Cs and 14% on Te, and moves the atoms mostly along b. O moves furthest.", "The sums over the modes don't count as values, since they need every mode to be real, which is in doubt. With every imaginary mode taken as a real one of the same size, the sums over the zone give a mean frequency of 253 cm⁻¹, a zero-point energy of 47.1 meV per atom, and at 298 K an entropy of 37.7 and a heat capacity of 20.8 J/(K·mol of atoms). The lowest gap in the spectrum runs from 120 to 240 cm⁻¹.", "The dispersion's lines are in the reciprocal axes of the conventional cell, and run from Γ up to the wave that doubles the primitive cell. A point with * is interpolated, which is least sure for the lowest branches, and can make a real mode imaginary. At ζ = 0 the longitudinal modes have their shift for that direction. Here the interpolation may well make the lowest modes too soft.", "The remaining notes are on the crystal's structure and ground state.", "Only estimates put some other structures of this formula higher, so one may still be lower. They rest partly on a stored DFT result in our DFT code's r²SCAN+rVV10, shifted by a fit to the scale of our DFT code's r²SCAN, and partly on a structure that a learned potential relaxed, and DFT didn't."]}, "run_times": {"this_property": ["Our DFT code, r²SCAN single point, 2 runs (28 atoms): 25 s (18 k-points) and 41 s (32 k-points) on 4 vCPUs (AMD EPYC).", "Our DFT code, r²SCAN single point, 150 runs: from 11 s (28 atoms, 32 k-points) to 89 s (112 atoms, 12 k-points) on 16 vCPUs, summing to 80 min.", "Our DFT code, r²SCAN DFPT permittivity and Born charges with their ground state (28 atoms, 18 k-points, further k-points of its own for the field's response): 26 s on 16 vCPUs (AMD EPYC).", "phonopy, phonon spectrum and thermal properties from given force constants (28 atoms): 6 s on 4 vCPUs (AMD EPYC).", "phonopy, phonon density of states from given force constants (28 atoms): 2 s on 4 vCPUs (AMD EPYC).", "phonopy, phonon dispersion from given force constants (28 atoms): 2 s on 4 vCPUs (Intel Xeon).", "Together these used 21 vCPU-hours."]}}